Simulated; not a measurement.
{"formula": "Ca4Pd2N", "space_group": "I4/mmm", "property": "Bader charges", "method": {"name": "r²SCAN, with Bader's analysis of the density", "program": "our DFT code", "known_error": "In our tests on over 100 crystals, our DFT code's and VASP's mean charges of an element differed by 0.01 e in the median, and by about 0.3 e at most, in perchlorates, where our DFT code's match a calculation with all the electrons."}, "notes": ["A Bader charge is not an oxidation state: in a salt it's usually smaller, and in an alloy it also counts how the atoms share the space.", "Our own script averages the atoms' charges, and gives any maximum of the density on a bond between two like atoms of a non-metal or metalloid to those atoms.", "Electrons between the atoms, as in an electride, count as an atom's unless the density has a maximum there."], "structure": {"cell": {"a": 4.715, "c": 14.677}, "sites": [["Ca", "4c", 0, 0.5, 0], ["Ca", "4e", 0, 0, 0.1661], ["Pd", "4e", 0, 0, 0.3631], ["N", "2a", 0, 0, 0]], "relaxed_in": "r²SCAN", "starting_structure": "a calculated one from the Alexandria database"}, "values": {"mean_charges_e": {"Ca": 1.36, "Pd": -1.72, "N": -1.98}, "mean_basin_volumes_Å3": {"Ca": 14.8, "Pd": 42.9, "N": 18.3}}, "ground_state": {"method": "r²SCAN", "program": "our DFT code", "energy_above_hull_meV_per_atom": 108, "magnetic_order": "none"}, "run_times": {"this_property": ["Our DFT code, r²SCAN single point with Bader charges (7 atoms, 576 k-points): 7 s on 4 vCPUs (AMD EPYC)."]}}